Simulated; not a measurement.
{"material": "HfO2 with Ti on 12.5% of the cation sites, as a (111) film at -2% biaxial strain", "wanted": "its permittivity, stiffness and piezoelectric constants", "series": ["HfO2 with n Ti on cation sites, in a cell of 32 formula units, as a (111) film at -2% strain: the number n changes", "Fluorite oxides with 4 Ti on cation sites, in a cell of 32 formula units, as a (111) film at -2% strain: the host changes", "HfO2 with 4 X on cation sites, in a cell of 32 formula units, as a (111) film at -2% strain: the element X changes", "HfO2 with 4 Ti on cation sites, in a cell of 32 formula units, as a (111) film: the strain changes"], "method": "Plane-wave PAW DFT in our DFT code, at 0 K, in a neutral periodic cell of 32 formula units, Hf28Ti4O64, with a smooth cutoff centred at 570 eV (510 in HSE06). Structures were searched with the learned potential PET-MAD, and relaxed on the forces of r²SCAN+rVV10. The cations are in one fixed quasi-random arrangement. The search for the tetragonal phase leans against forms in which Hf and Zr lose their eighth bond, so such a form can lie lower. The film is a bulk cell with no surfaces, whose plane is held at this strain from the same composition's stress-free polar phase (positive is tensile). It can stretch and shear out of that plane. The other phases are clamped to that plane, each in the lowest of the orientations that fit it best. One that wasn't found may last in an orientation that fits less well. Values in r²SCAN, PBEsol and LDA are each relaxed again in that functional, on its own lattice. Gaps are between the last filled and the first empty level on four k-points that include Γ, after a search for lower electronic states, and HSE06's are on the r²SCAN+rVV10 structures. Optical permittivities and Born charges are by perturbation theory, on k-points that our DFT code refines. The ions' harmonic response, the stiffness and the Berry phases are by finite differences on the k-point (¼, ¼, ¼).", "definitions": "Permittivities are relative and at fixed strain, stiffnesses are at fixed field, and piezoelectric constants are the proper ones. All are those of one domain, with no part from moving walls, hopping defects or a change of phase. Axes 1, 2 and 3 are x, y and z, which lie along or near each cell's a, b and c. In the polar phase a is the long axis, and c points along the polarisation as counted from the fluorite structure. The tetragonal phase has a cell like the fluorite's, and its fourfold axis is that of its largest shift, which is usually a. d33f is along the normal of the film, with the plane across it clamped. A mean is a third of the trace. Stiffnesses are the slopes of the stress in the strained state, and C13 is that of σ3. The effective polar frequency is that at which one vibration with all the Born charges' strength would give the ions' part of the permittivity. The shifts are means along axis 3, for a field or a strain along it, and linearity is tested only there. Coordinations are Hoppe's effective ones.", "known_errors": ["Mean errors of r²SCAN+rVV10 against measurements at room temperature, with marks that were set beforehand: monoclinic and polar fluorites' static permittivity, 17% on 4 values (mark 25%); bulk yttria-stabilised zirconia's static permittivity, 21% on 4 values (mark 20%) and 44% on 1 change with doping, which misses; doped tetragonal and cubic films' static permittivity, 41% on 6 values (mark 25%), which misses; yttria-stabilised zirconia's optical permittivity, 9% on 1 value (mark 10%).", "For HfO2 and its alloys alone, the sizes were off by these amounts: static permittivity −31 to +145% (8 values).", "For ZrO2 and its alloys alone, the sizes were off by these amounts: static permittivity −11 to +27% (6 values); optical permittivity +9% (1 value).", "Laboratories differ by up to about half on these permittivities. Stiffnesses, piezoelectric constants, strained films and uncompensated vacancies weren't checked against measurements.", "Against denser k-meshes, in one or two doped cells, the semilocal permittivities, stiffnesses and e33 moved by 0.2% at most, and the shears' e by under 2%, but the one k-point splits tetragonal HfO2's two equal principal values by up to 6%.", "In 16 polar cells VASP, along our DFT code's patterns of shifts, differed on average by 2.9% in the ions' part of ε33, 3.7% in e33 and 0.6% in C33.", "In 3 doped hafnias, the standard deviation between two or three quasi-random arrangements was 0 to 2% in the monoclinic phase's mean static permittivity, 1 to 5% in the polar one's, 18 to 39% in the tetragonal one's and 7 to 43% in e33.", "In 5 doped zirconias, the standard deviation between two or three quasi-random arrangements was 0 to 1% in the monoclinic phase's mean static permittivity, 1 to 10% in the polar one's, 2 to 7% in the tetragonal one's and 3 to 32% in e33."], "doubts": ["Some of these results are doubtful; see the notes after them."], "phases": {"polar orthorhombic (Pca2₁)": {"mean_static_permittivity": {"r²SCAN+rVV10": 22.9, "r²SCAN": 23.9, "PBEsol": 24.3, "LDA": 22.7}, "static_permittivity_normal_to_the_film": {"r²SCAN+rVV10": 24.8, "r²SCAN": 25.9, "PBEsol": 26.4, "LDA": 24.5}, "static_permittivity_11_22_33": {"r²SCAN+rVV10": [20.5, 24.6, 23.6], "r²SCAN": [21.2, 25.7, 24.8], "PBEsol": [21.9, 26.6, 24.3], "LDA": [20.6, 25.1, 22.5]}, "mean_optical_permittivity": {"r²SCAN+rVV10": 5.03, "r²SCAN": 5.0, "PBEsol": 5.47, "LDA": 5.5}, "e33_C_per_m2": {"r²SCAN+rVV10": -1.77, "r²SCAN": -1.67, "PBEsol": -1.67, "LDA": -1.85}, "e31_C_per_m2": {"r²SCAN+rVV10": -1.67, "r²SCAN": -2.14, "PBEsol": -1.6, "LDA": -1.23}, "e32_C_per_m2": {"r²SCAN+rVV10": -1.79, "r²SCAN": -1.87, "PBEsol": -1.7, "LDA": -1.62}, "e15_C_per_m2": {"r²SCAN+rVV10": -0.26, "r²SCAN": -0.36, "PBEsol": -0.26, "LDA": -0.18}, "e24_C_per_m2": {"r²SCAN+rVV10": 0.81, "r²SCAN": 0.81, "PBEsol": 0.86, "LDA": 0.86}, "d33f_pm_per_V": {"r²SCAN+rVV10": -2.44, "r²SCAN": -3.14, "PBEsol": -2.37, "LDA": -1.87}, "C11_C22_C33_GPa": {"r²SCAN+rVV10": [444, 427, 404], "r²SCAN": [409, 423, 408], "PBEsol": [424, 407, 387], "LDA": [469, 429, 398]}, "C23_C13_C12_GPa": {"r²SCAN+rVV10": [141, 132, 179], "r²SCAN": [137, 118, 161], "PBEsol": [137, 131, 174], "LDA": [148, 151, 198]}, "C44_C55_C66_GPa": {"r²SCAN+rVV10": [96, 105, 147], "r²SCAN": [94, 97, 140], "PBEsol": [88, 97, 138], "LDA": [94, 107, 150]}, "gap_eV": {"r²SCAN+rVV10": 3.4, "r²SCAN": 3.39, "PBEsol": 3.01, "LDA": 3.02, "HSE06": 4.69}, "lattice_constants_A": {"r²SCAN+rVV10": [5.161, 4.941, 4.981], "r²SCAN": [5.181, 4.954, 4.999], "PBEsol": [5.158, 4.941, 4.98], "LDA": [5.11, 4.901, 4.934]}, "what_explains_them_in_r²SCAN+rVV10": {"angles_deg": [88.5, 88.7, 88.7], "volume_per_cation_site_A3": 31.73, "density_g_per_cm3": 10.162, "by_element": {"Ti": {"coordination": 6.4, "bond_A": 2.019, "bader_charge_e": 2.36, "mean_born_charge_e": 5.19, "shift_against_O_pm_per_MV_per_cm": 0.81, "shift_against_O_pm_per_percent_of_strain": -0.92}, "Hf": {"coordination": 6.8, "bond_A": 2.113, "bader_charge_e": 2.72, "mean_born_charge_e": 5.26, "shift_against_O_pm_per_MV_per_cm": 0.71, "shift_against_O_pm_per_percent_of_strain": -1.22}, "O": {"coordination": 3.4, "bond_A": 2.097, "bader_charge_e": -1.34, "mean_born_charge_e": -2.62}}, "mean_stress_in_the_plane_GPa": -8.8, "anions'_mean_polar_shift_A": 0.303, "effective_polar_frequency_per_cm": 314, "ions'_part_of_the_permittivity_33": {"linear": 18.7, "between fields of ±1 MV/cm": 18.7}, "with_the_ions_clamped": {"e33_C_per_m2": 0.65, "C33_GPa": 475}, "ions'_part_of_e33_C_per_m2": {"linear": -2.42, "between strains of ±0.5%": -2.43}}}, "tetragonal (P4₂/nmc)": {"orientation": "It has its fourfold axis at about 55° to the film's normal.", "mean_static_permittivity": {"r²SCAN+rVV10": 36.4, "r²SCAN": 38.1, "PBEsol": 69.9, "LDA": 33.2}, "static_permittivity_normal_to_the_film": {"r²SCAN+rVV10": 27.8, "r²SCAN": 38.0, "PBEsol": 108.3, "LDA": 28.4}, "static_permittivity's_principal_values": {"r²SCAN+rVV10": [18.6, 31.5, 59.1], "r²SCAN": [18.5, 42.1, 53.6], "PBEsol": [20.0, 50.1, 139.6], "LDA": [19.9, 32.6, 47.1]}, "mean_optical_permittivity": {"r²SCAN+rVV10": 4.9, "r²SCAN": 4.86, "PBEsol": 5.34, "LDA": 5.39}, "gap_eV": {"r²SCAN+rVV10": 3.45, "r²SCAN": 3.56, "PBEsol": 3.13, "LDA": 3.07, "HSE06": 4.72}, "lattice_constants_A": {"r²SCAN+rVV10": [5.209, 5.015, 5.023], "r²SCAN": [5.253, 5.03, 5.034], "PBEsol": [5.207, 5.017, 5.025], "LDA": [5.117, 4.984, 4.995]}, "share_of_Hf_and_Zr_with_eight_bonds_of_those_that_vacancies_allow": {"r²SCAN+rVV10": 0.36, "r²SCAN": 0.46, "PBEsol": 0.54, "LDA": 0.43}, "what_explains_them_in_r²SCAN+rVV10": {"angles_deg": [87.2, 87.7, 87.4], "volume_per_cation_site_A3": 32.71, "density_g_per_cm3": 9.857, "by_element": {"Ti": {"coordination": 4.8, "bond_A": 1.913, "bader_charge_e": 2.35, "mean_born_charge_e": 5.26, "shift_against_O_pm_per_MV_per_cm": 3.3}, "Hf": {"coordination": 6.5, "bond_A": 2.119, "bader_charge_e": 2.73, "mean_born_charge_e": 5.25, "shift_against_O_pm_per_MV_per_cm": 3.26}, "O": {"coordination": 3.1, "bond_A": 2.091, "bader_charge_e": -1.34, "mean_born_charge_e": -2.62}}, "mean_stress_in_the_plane_GPa": -2.7, "anions'_mean_tetragonal_shift_along_a_b_c_A": [0.33, 0.01, 0.03], "effective_polar_frequency_per_cm": 233, "ions'_part_of_the_permittivity_33": {"linear": 39.5, "between fields of ±1 MV/cm": 75.0}}}, "monoclinic (P2₁/c)": {"orientation": "It has its long axis (when stress-free) at about 55° to the film's normal, its twofold axis at about 55° to the film's normal and the normal within its acute angle.", "mean_static_permittivity": {"r²SCAN+rVV10": 27.4, "r²SCAN": 26.0, "PBEsol": 25.0, "LDA": 23.5}, "static_permittivity_normal_to_the_film": {"r²SCAN+rVV10": 27.8, "r²SCAN": 25.9, "PBEsol": 24.1, "LDA": 22.8}, "static_permittivity's_principal_values": {"r²SCAN+rVV10": [15.6, 24.7, 41.8], "r²SCAN": [15.9, 25.2, 36.9], "PBEsol": [16.3, 23.9, 34.9], "LDA": [15.8, 22.1, 32.6]}, "mean_optical_permittivity": {"r²SCAN+rVV10": 4.8, "r²SCAN": 4.77, "PBEsol": 5.21, "LDA": 5.25}, "gap_eV": {"r²SCAN+rVV10": 3.55, "r²SCAN": 3.51, "PBEsol": 3.1, "LDA": 3.1, "HSE06": 4.83}, "lattice_constants_A": {"r²SCAN+rVV10": [4.991, 5.102, 5.32], "r²SCAN": [5.007, 5.115, 5.338], "PBEsol": [4.996, 5.099, 5.319], "LDA": [4.951, 5.058, 5.267]}, "what_explains_them_in_r²SCAN+rVV10": {"angles_deg": [83.3, 86.8, 88.8], "volume_per_cation_site_A3": 33.57, "density_g_per_cm3": 9.603, "by_element": {"Ti": {"coordination": 5.4, "bond_A": 1.971, "bader_charge_e": 2.36, "mean_born_charge_e": 5.29, "shift_against_O_pm_per_MV_per_cm": 0.85}, "Hf": {"coordination": 6.4, "bond_A": 2.102, "bader_charge_e": 2.72, "mean_born_charge_e": 5.22, "shift_against_O_pm_per_MV_per_cm": 0.43}, "O": {"coordination": 3.2, "bond_A": 2.088, "bader_charge_e": -1.34, "mean_born_charge_e": -2.61}}, "mean_stress_in_the_plane_GPa": -4.2, "effective_polar_frequency_per_cm": 275, "ions'_part_of_the_permittivity_33": {"linear": 12.8, "between fields of ±1 MV/cm": 12.8}}}}, "changes": {"from": "HfO2 with Ti on 12.5% of the cation sites, as a (111) film at 0% biaxial strain", "the polar phase's static permittivity normal to the film": {"r²SCAN+rVV10": -0.1, "r²SCAN": 0.0, "PBEsol": 0.0, "LDA": 0.0, "methods_agree_on_the_sign": "too close to tell"}, "the polar phase's e33, in C/m²": {"r²SCAN+rVV10": 0.11, "r²SCAN": 0.48, "PBEsol": 0.12, "LDA": -0.25, "methods_agree_on_the_sign": "no"}, "the polar phase's d33 with its plane clamped, in pm/V": {"r²SCAN+rVV10": 0.42, "r²SCAN": 1.12, "PBEsol": 0.38, "LDA": -0.38, "methods_agree_on_the_sign": "no"}, "the tetragonal phase's static permittivity normal to the film, with its fourfold axis at about 55° to the film's normal": {"r²SCAN+rVV10": -2.8, "r²SCAN": 6.6, "PBEsol": 75.9, "LDA": -2.7, "methods_agree_on_the_sign": "no", "note": "In at least one method the other case's tetragonal cell is far from its pure phase."}, "the monoclinic phase's static permittivity normal to the film, with its long axis (when stress-free) at about 55° to the film's normal, its twofold axis at about 55° to the film's normal and the normal within its acute angle": {"r²SCAN+rVV10": 3.1, "r²SCAN": 0.3, "PBEsol": -2.1, "LDA": -2.2, "methods_agree_on_the_sign": "no", "note": "In at least one method the other case's monoclinic cell is far from its pure phase."}}, "r²SCAN+rVV10_structure_of_the_polar_phase": {"cell_A": [[10.321, 0.124, 0.128], [0.105, 9.88, 0.128], [0.105, 0.124, 9.961]], "fractional_positions": {"Ti": "0.9826 0.9954 0.9988; 0.7675 0.4897 0.7500; 0.4826 0.4945 0.4982; 0.5163 0.2583 0.2546", "Hf": "0.9834 0.9927 0.4995; 0.0159 0.7594 0.7526; 0.0163 0.7595 0.2495; 0.9824 0.4908 0.9972; 0.9828 0.4922 0.5029; 0.0146 0.2579 0.7516; 0.0161 0.2595 0.2526; 0.7660 0.9879 0.7497; 0.7657 0.9934 0.2460; 0.7357 0.7584 0.0000; 0.7343 0.7560 0.4975; 0.7633 0.4876 0.2512; 0.7315 0.2598 0.0027; 0.7301 0.2647 0.5031; 0.4866 0.9931 0.9970; 0.4860 0.9936 0.4991; 0.5156 0.7534 0.7487; 0.5166 0.7579 0.2510; 0.4853 0.4885 0.0026; 0.5196 0.2624 0.7515; 0.2655 0.9891 0.7500; 0.2651 0.9905 0.2462; 0.2320 0.7603 0.0013; 0.2344 0.7590 0.4981; 0.2675 0.4894 0.7476; 0.2692 0.4864 0.2512; 0.2335 0.2574 0.9986; 0.2362 0.2613 0.4999", "O": "0.8690 0.8512 0.8744; 0.8817 0.8509 0.6229; 0.8680 0.8543 0.3733; 0.8855 0.8565 0.1199; 0.9317 0.5829 0.8099; 0.8116 0.5845 0.5728; 0.9335 0.5868 0.3174; 0.8137 0.5851 0.0682; 0.8650 0.3565 0.8732; 0.8787 0.3528 0.6275; 0.8691 0.3531 0.3769; 0.8810 0.3490 0.1241; 0.9364 0.0829 0.8196; 0.8136 0.0886 0.5677; 0.9323 0.0878 0.3145; 0.8191 0.0837 0.0596; 0.6181 0.8874 0.8711; 0.6320 0.8905 0.6222; 0.6183 0.8982 0.3711; 0.6338 0.8953 0.1223; 0.6888 0.6498 0.8096; 0.5587 0.6530 0.5556; 0.6883 0.6643 0.3132; 0.5641 0.6608 0.0647; 0.6222 0.3969 0.8753; 0.6342 0.4021 0.6297; 0.6108 0.3983 0.3799; 0.6287 0.3939 0.1309; 0.6842 0.1580 0.8225; 0.5658 0.1614 0.5696; 0.6816 0.1702 0.3116; 0.5634 0.1617 0.0719; 0.3691 0.8509 0.8740; 0.3826 0.8494 0.6227; 0.3705 0.8592 0.3738; 0.3826 0.8515 0.1233; 0.4345 0.5835 0.8151; 0.3176 0.5828 0.5602; 0.4361 0.5852 0.3208; 0.3146 0.5842 0.0672; 0.3702 0.3516 0.8766; 0.3871 0.3564 0.6214; 0.3746 0.3508 0.3752; 0.3853 0.3454 0.1293; 0.4364 0.0853 0.8118; 0.3145 0.0859 0.5639; 0.4383 0.0975 0.3102; 0.3136 0.0835 0.0610; 0.1138 0.8997 0.8788; 0.1320 0.8961 0.6257; 0.1183 0.8964 0.3736; 0.1303 0.8978 0.1243; 0.1864 0.6634 0.8154; 0.0651 0.6623 0.5650; 0.1884 0.6638 0.3131; 0.0626 0.6603 0.0640; 0.1181 0.3951 0.8733; 0.1323 0.3961 0.6252; 0.1191 0.3969 0.3747; 0.1316 0.3915 0.1242; 0.1886 0.1650 0.8122; 0.0629 0.1637 0.5642; 0.1866 0.1634 0.3143; 0.0602 0.1514 0.0599"}}, "notes_on_the_results": {"doubts": ["In every method the tetragonal cell has distorted with the cell's own period, and only 36 to 54% of the Hf and Zr that could have eight bonds keep them. That can halve its permittivity.", "The tetragonal phase's ions don't respond linearly to fields of ±1 MV/cm in r²SCAN+rVV10, so its linear values may hold only for much smaller ones.", "The methods disagree widely on the tetragonal phase's mean static permittivity: from 33.2 to 69.9.", "The tetragonal phase's atoms moved further after its cell was relaxed, which leaves a stress of 0.4 GPa in r²SCAN+rVV10.", "In every method the monoclinic cell lies 26 to 30% of the way from the pure phase to the tetragonal phase, so its permittivity can be far from an undistorted one's."]}, "run_times": ["one phase's search with PET-MAD, and its r²SCAN+rVV10 relaxations in our DFT code, 6 runs (96 atoms): 248 to 1,332 s each on 4 vCPUs (AMD EPYC).", "one phase's r²SCAN+rVV10 relaxations in our DFT code as a clamped film, with starts and steps from PET-MAD, 3 runs (96 atoms): 202 to 585 s each on 4 vCPUs (AMD EPYC).", "r²SCAN+rVV10 relaxations and responses to fields and strains, for 3 phases, in our DFT code (96 atoms): 8,092 s on 16 vCPUs (Intel Xeon).", "the phases relaxed again in r²SCAN, in our DFT code, with steps from PET-MAD (96 atoms): 609 s on 8 vCPUs (Intel Xeon).", "r²SCAN relaxations and responses to fields and strains, for 3 phases, in our DFT code (96 atoms): 2,880 s on 16 vCPUs (AMD EPYC).", "the phases relaxed again in PBEsol, in our DFT code, with steps from PET-MAD (96 atoms): 173 s on 8 vCPUs (AMD EPYC).", "PBEsol relaxations and responses to fields and strains, for 3 phases, in our DFT code (96 atoms): 1,468 s on 16 vCPUs (AMD EPYC).", "the phases relaxed again in LDA, in our DFT code, with steps from PET-MAD (96 atoms): 222 s on 8 vCPUs (Intel Xeon).", "LDA relaxations and responses to fields and strains, for 3 phases, in our DFT code (96 atoms): 3,624 s on 16 vCPUs (Intel Xeon).", "HSE06 single points in our DFT code, with a search for lower electronic states (96 atoms): 30 s on one H100."]}